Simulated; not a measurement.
{"formula": "CoGa5", "space_group": "I4/mcm", "property": "orbital make-up of the electronic states", "method": {"name": "r²SCAN, with Löwdin's projections of the states", "program": "our DFT code", "known_error": "In our tests on 61 crystals, our DFT code and VASP agreed within 0.05 eV on a centre and 1 point on a share nine times in ten, but another choice of orbitals often changes a share by 10 to 60% of itself, and typically moves a centre by 0.1 eV, or by 0.3 for an early metal's d and 0.7 for a metal's p."}, "notes": ["Our DFT code projects the states on free atoms' orbitals, made orthogonal by Löwdin's method, and our own script averages over energy, so counts and shares are approximate.", "A shell's centre is the mean energy of the middle 80% of its filled states, over all its element's atoms, and its marks are the means around their 10% and 90% points. Its count includes its share of the bonds, so a formally empty shell has one too.", "Energies are from the Fermi level, and states are counted down to −12 eV, or −17 for Ga 4s and Ga 4p. A shell may have gaps between its marks, so its centre is a mean and needn't be a level. Weight in a distant band can pull a mark far out, and the centre too.", "Densities of states are of both spins, and are converged to about 5%, except beside narrow peaks and in dips. Those at the Fermi level are averaged over about 0.1 eV, so beside a steep edge they take in its tail.", "The rest of the states lies in shells that aren't named, such as most elements' outer s, or in no orbital, as between the atoms. Most metals' empty p shells aren't projected on, so their neighbours' counts and shares take in part of that weight.", "The remaining notes are on the crystal's structure and ground state.", "r²SCAN puts the magnetic metals Cr, Fe and Co too low in energy beside many of their compounds, so one that has been made can seem unstable, most of all where that element is among its competing phases."], "structure": {"cell": {"a": 6.363, "c": 9.232}, "sites": [["Co", "4a", 0, 0, 0.25], ["Ga", "4c", 0, 0, 0], ["Ga", "16l", 0.1544, 0.6544, 0.145]], "relaxed_in": "r²SCAN", "starting_structure": "a guess, made by putting other elements into another crystal's structure, and relaxing or resizing it with learned potentials"}, "values": {"filled_shells": {"Co 3d": {"electrons_per_atom": 8.0, "centre_eV": -1.69, "lower_mark_eV": -3.4, "upper_mark_eV": -0.7}, "Ga 4s": {"electrons_per_atom": 1.1, "centre_eV": -6.23, "lower_mark_eV": -10.5, "upper_mark_eV": -1.7}, "Ga 4p": {"electrons_per_atom": 2.0, "centre_eV": -4.1, "lower_mark_eV": -9.3, "upper_mark_eV": -0.7}}, "states_at_the_fermi_level_per_eV_per_atom": 0.28, "mean_states_per_eV_per_atom_in_ranges_from_the_fermi_level": {"−1.5 to 0 eV": 0.67, "−0.3 to 0 eV": 0.4, "0 to 0.3 eV": 0.21, "0 to 1.5 eV": 0.25}, "shares_at_the_fermi_level_percent": {"Ga 4p": 58, "Co 3d": 21, "Ga 4s": 18, "the rest": 3}, "states_at_the_fermi_level_per_eV_per_atom_of_its_element": {"Co 3d": 0.36, "Ga 4s": 0.06, "Ga 4p": 0.19}}, "ground_state": {"method": "r²SCAN", "program": "our DFT code", "energy_above_hull_meV_per_atom": 17, "magnetic_order": "none"}, "notes_on_the_results": {"notes": ["Within 1.5 eV of the Fermi level the density of states, per eV and atom and averaged over about 0.1 eV, is highest (1.07) at −1.35 eV. It stays above half of that from −2.58 to −0.58 eV. Within 1.5 eV of the Fermi level it is lowest (0.13) at +0.70 eV."]}, "run_times": {"this_property": ["Our DFT code, r²SCAN single point with density of states (12 atoms, 8×8×8 k-mesh, 14×14×14 k-mesh for the density of states): 17 s on 16 vCPUs (AMD EPYC)."]}}